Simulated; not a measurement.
{"formula": "Nb3Mn4Al", "space_group": "P4/mmm", "property": "electric field gradients and quadrupole couplings", "method": {"name": "r²SCAN", "program": "dft", "known_error": "In our tests on 74 crystals, none a known magnet or with a U, 83 quadrupole couplings lay typically 10% from the measured ones, but small ones can be far off, and in four salts with nearly degenerate d orbitals Fe's Mössbauer splittings were mostly 1.6 to 3 times too large."}, "notes": ["The gradients are for atoms at rest. Vzz is the tensor's principal value of largest size. A coupling is the size of eQVzz/h, for the isotope's tabulated quadrupole moment Q (Stone, IAEA, INDC(NDS)-0833, 2021). A site's number counts its element's sites in the structure's order.", "The gradients are those of the magnetic state, whose order, uneven filling of the orbitals or slight distortion can give a site a gradient or an asymmetry that the structure's symmetry forbids. Where it makes a site's atoms differ, the largest is given. An NQR line leaves out the hyperfine field of that order, which would split it.", "The remaining notes are on the crystal's structure and ground state.", "r²SCAN can give a metal moments that are too large, or that the real one lacks, and can choose the wrong order.", "r²SCAN's large moments on Mn made several metals' volumes over 5% too large in our tests."], "caution": "The crystal's structure or ground state is in some doubt; see the notes after the results.", "structure": {"cell": {"a": 3.056, "c": 12.629}, "sites": [["Nb", "1a", 0, 0, 0], ["Nb", "2g", 0, 0, 0.2412], ["Mn", "2h", 0.5, 0.5, 0.1214], ["Mn", "2h", 0.5, 0.5, 0.3772], ["Al", "1b", 0, 0, 0.5]], "relaxed_in": "r²SCAN", "starting_structure": "a calculated one from the Alexandria database"}, "values": {"sites": {"Nb1": {"Vzz_1e21_V_per_m2": -1.59, "asymmetry": 0.0, "isotope": "93Nb", "quadrupole_coupling_size_MHz": 12.3, "highest_NQR_line_MHz": 2.05}, "Nb2": {"Vzz_1e21_V_per_m2": 2.27, "asymmetry": 0.0, "isotope": "93Nb", "quadrupole_coupling_size_MHz": 17.6, "highest_NQR_line_MHz": 2.93}, "Mn1": {"Vzz_1e21_V_per_m2": -0.27, "asymmetry": 0.0, "isotope": "55Mn", "quadrupole_coupling_size_MHz": 2.17, "highest_NQR_line_MHz": 0.652}, "Mn2": {"Vzz_1e21_V_per_m2": -0.52, "asymmetry": 0.0, "isotope": "55Mn", "quadrupole_coupling_size_MHz": 4.19, "highest_NQR_line_MHz": 1.26}, "Al": {"Vzz_1e21_V_per_m2": -0.67, "asymmetry": 0.0, "Vzz_axis": "along c", "isotope": "27Al", "quadrupole_coupling_size_MHz": 2.36, "highest_NQR_line_MHz": 0.708}}}, "ground_state": {"method": "r²SCAN", "program": "dft", "energy_above_hull_meV_per_atom": 115, "magnetic_order": "antiferromagnetic", "kind_of_order_is_decided_in_this_method": false}, "notes_on_the_results": {"notes": ["By Löwdin's projections, Al's p orbital along the axis of Vzz holds 1.00 electrons, and the two across it 0.87 each on average. These counts move charge from anions to cations, so they compare only between sites with like neighbours, and to about 0.03 electron. In our tests an imbalance of under 0.2 electron followed the gradient poorly.", "At Nb1, Nb2, Mn1 and Mn2, a coarser mesh of k-points may change the gradient by up to a quarter, or by 0.04 × 10²¹ V/m² where it is small.", "The remaining notes are on the crystal's structure and ground state.", "The magnetic order is undecided, since the lowest states are too close to rank with confidence."]}, "run_times": {"this_property": ["r²SCAN single point with electric field gradients, 2 runs (16 atoms, spin-polarised): 15 s (392 k-points) and 21 s (900 k-points) on 16 vCPUs (AMD EPYC).", "r²SCAN single point (16 atoms, 392 k-points, spin-polarised): 35 s on 16 vCPUs (AMD EPYC).", "Together these used 19 vCPU-minutes."]}}